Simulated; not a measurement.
{"formula": "InB5O8(OH)2", "space_group": "C2", "property": "surface energy and band edges", "of": {"face": "(0 2 3)", "terminations": ["O (out of 3 O), with O at 0.09 Å beneath it as cut", "2 O (out of 3 O), with B at 0.31 Å beneath it as cut"]}, "method": {"name": "r²SCAN on a slab", "program": "dft"}, "notes": ["The cut shares one plane's atoms unevenly between the two sides, and a face that ends in a whole plane can have very different values.", "The cut breaks 9.5 B–O (1.44 to 1.50 Å) and 3.2 In–O (2.21 to 2.22 Å) bonds per nm², for the two new faces together.", "The slab's two sides differ, so its energy and stress are their means, and any pair of numbers is in the order of the terminations.", "The slab is bare and stoichiometric. A learned potential (PET-OMat) chose its cut.", "The remaining notes are on the crystal's structure and ground state.", "The gap in r²SCAN is typically 20 to 30% too narrow, by our tests."], "caution": "Some of these results are doubtful; see the notes after them.", "values": {"mean_surface_energy_J_per_m2": null, "ionisation_energy_eV": null, "electron_affinity_eV": null}, "structure": {"cell": {"a": 4.377, "b": 7.856, "c": 8.594, "beta": 104}, "sites": [["In", "2a", 0, 0.0009, 0], ["H", "4c", 0.2197, 0.4819, 0.4248], ["B", "2b", 0, 0.7451, 0.5], ["B", "4c", 0.0966, 0.6725, 0.2246], ["B", "4c", 0.1129, 0.343, 0.22], ["O", "4c", 0.1403, 0.646, 0.3953], ["O", "4c", 0.1831, 0.5116, 0.1558], ["O", "4c", 0.2289, 0.3207, 0.819], ["O", "4c", 0.2395, 0.7075, 0.8501], ["O", "4c", 0.2466, 0.8525, 0.6037]], "relaxed_in": "r²SCAN", "starting_structure": "a calculated one from the Materials Cloud three-dimensional crystals database, as copied in the data set Massive Atomic Diversity", "slab": {"atoms": 144, "thickness_A": 18.2, "surface_cell": {"a": 4.38, "b": 14.44, "gamma": 90.4}}}, "ground_state": {"method": "r²SCAN", "program": "dft", "energy_above_hull_meV_per_atom": 0, "magnetic_order": "none"}, "notes_on_the_results": {"notes": ["As cut, the slab has an electric field inside, from a polar cut or from charge that passes between its sides, and it wasn't relaxed. Another termination of this face needn't have one. Such a field tilts a slab's levels, and makes its energy depend on its thickness. So its figures are unreliable, and none is given as a value."], "on_the_method": {"known_error": "None applies, since it gives no value."}}, "run_times": {"this_property": ["The learned potential PET-OMat, first guess at the structure, which DFT may not use (18 atoms): 14 s on 4 vCPUs (AMD EPYC).", "The learned potential PET-OMat, screening and relaxations of candidate slabs, 7 runs: from 3.3 min (at most 128 atoms, 1 face) to 19 min (at most 128 atoms, 12 faces) on 16 vCPUs (AMD EPYC), summing to 55 min.", "r²SCAN single point, 24 runs: from 11 s (36 atoms, 63 k-points) to 5.0 min (144 atoms, 52 k-points, cell with vacuum) on 16 vCPUs, summing to 37 min.", "r²SCAN single point, 6 runs (18 atoms): from 10 s to 17 s (both of those: 105 k-points) on 4 vCPUs (AMD EPYC), summing to 85 s.", "r²SCAN single point with band energies, 2 runs (18 atoms, bands at 1 k-point): 7 s (45 k-points) and 8 s (54 k-points) on 4 vCPUs (AMD EPYC).", "HSE06 single point with band energies (18 atoms, 45 k-points, bands at 4 k-points): 17 s on 16 vCPUs (AMD EPYC).", "Together these used 25 vCPU-hours.", "These runs were for 9 cuts of its faces together."]}}